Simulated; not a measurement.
{"formula": "C8H16N4S2", "space_group": "P-1", "property": "refractive index and optical absorption", "method": {"name": "r²SCAN+rVV10 by independent particles, moved to HSE06's gap, without excitons, local fields, phonons or spin–orbit coupling", "program": "dft", "known_error": "In our tests on three crystals of molecules or rare-gas atoms the refractive index was 6 to 9% too high, partly because their relaxed cells are denser than the measured ones."}, "notes": ["Local fields, which are strong in a molecule or a molecular ion, would lower the index most along its bonds, and can halve the birefringence.", "The onsets rest on HSE06's gap, which is too narrow in such crystals, and leave out excitons, which lower a real edge and so take back much of that error, or reverse it. In our two tests, that gap lay 0.3 and 0.4 eV above the measured edge of absorption.", "Coordinates of k are in the reciprocal axes of the conventional cell."], "caution": "The crystal's structure or ground state is in some doubt; see the notes after the results.", "structure": {"cell": {"a": 5.993, "b": 8.275, "c": 11.964, "alpha": 76.47, "beta": 87.56, "gamma": 70.6}, "sites": [["C", "2i", 0.0319, 0.4317, 0.4633], ["C", "2i", 0.256, 0.1025, 0.7644], ["C", "2i", 0.2948, 0.1851, 0.2029], ["C", "2i", 0.3206, 0.9498, 0.7018], ["C", "2i", 0.3793, 0.0506, 0.1267], ["C", "2i", 0.3533, 0.9588, 0.3753], ["C", "2i", 0.3953, 0.8265, 0.2976], ["C", "2i", 0.4598, 0.5761, 0.0305], ["H", "2i", 0.1058, 0.2168, 0.2184], ["H", "2i", 0.1544, 0.2283, 0.7078], ["H", "2i", 0.1508, 0.0778, 0.8393], ["H", "2i", 0.168, 1.0075, 0.397], ["H", "2i", 0.2307, 0.032, 0.0877], ["H", "2i", 0.2043, 0.4869, 0.9175], ["H", "2i", 0.2278, 0.9915, 0.6178], ["H", "2i", 0.2294, 0.8223, 0.2662], ["H", "2i", 0.3164, 0.2889, 0.3832], ["H", "2i", 0.2748, 0.8376, 0.7522], ["H", "2i", 0.3258, 0.3086, 0.1635], ["H", "2i", 0.3563, 0.4507, 0.4514], ["H", "2i", 0.4069, 0.298, 0.8726], ["H", "2i", 0.4878, 0.093, 0.0582], ["H", "2i", 0.4596, 0.8984, 0.4554], ["H", "2i", 0.5017, 0.307, 0.6564], ["N", "2i", 0.2489, 0.3908, 0.427], ["N", "2i", 0.3719, 0.4035, 0.9132], ["N", "2i", 0.4226, 0.1112, 0.3158], ["N", "2i", 0.4735, 0.1214, 0.8037], ["S", "2i", 0.1659, 0.6564, 0.5669], ["S", "2i", 0.1757, 0.7051, 0.0223]], "relaxed_in": "r²SCAN+rVV10", "starting_structure": "a measured one from the Crystallography Open Database"}, "values": {"refractive_index_at_long_wavelengths": 1.76, "electronic_permittivity": 3.11, "refractive_index_at_589_nm": 1.82, "refractive_index_at_589_nm_by_polarisation": {"at 34° from c": 1.66, "at 25° from b": 1.79, "at 10° from a": 1.99}, "birefringence_at_long_wavelengths": 0.261, "birefringence_at_589_nm": 0.327, "abbe_number": null, "onset_of_direct_absorption_at_1_per_μm_eV": 2.7, "onset_above_band_gap_eV": 0.14, "onset_of_direct_absorption_at_10_per_μm_eV": 3.89, "direct_absorption_at_589_nm_per_μm": 0, "efficiency_of_an_ideal_solar_cell_0.5_μm_thick_by_direct_absorption_percent": 6.9}, "ground_state": {"method": "r²SCAN+rVV10", "program": "dft", "energy_above_hull_meV_per_atom": 175, "magnetic_order": "none"}, "notes_on_the_results": {"notes": ["Every transition is moved up by 0.96 eV, which makes the least direct gap 2.57 eV, as in HSE06. That is also its band gap.", "The transition across r²SCAN+rVV10's least direct gap, at the zone-boundary point k = (0, 0.5, 0), is weak: its Kane energy 2|p|²/m is 0.02 eV, as a mean over polarisations. No transition at that point up to 3.0 eV higher has a mean Kane energy of 1 eV.", "Some polarisation reaches 1 per μm at 2.60 eV, and each has done so by 2.85 eV. But they don't all reach it at once until 3.89 eV.", "Up to 10 eV, the mean ε₂, smoothed by 0.1 eV, has peaks of 0.22 at 2.9 eV, 3.1 at 4.0 eV and 3.4 at 6.8 eV.", "The mean index rises by 0.0692 from 656 to 486 nm, for an Abbe number of 11.8, which doesn't count, since the crystal absorbs at or near those wavelengths.", "Sunlight (AM1.5G) offers 5.4 mA/cm² above the band gap of 2.57 eV, of which a film 500 nm thick on a mirror, with no reflection at its front, absorbs 3.3. With only the radiative loss of a perfect absorber with that gap, a film's efficiency would be 6.9%.", "The remaining notes are on the crystal's structure and ground state.", "In our tests on crystals of molecules, so narrow a gap in r²SCAN+rVV10 was typically 25 to 40% narrower than HSE06's, which may itself be too narrow."]}, "run_times": {"this_property": ["HSE06 single point with band energies (60 atoms, 24 k-points, bands at 6 k-points): 37 s on 32 vCPUs (Intel Xeon).", "r²SCAN+rVV10 single point with independent-particle optics (60 atoms, 40 k-points, 217 bands, k·p interpolation between the k-points): 71 s on 16 vCPUs (Intel Xeon).", "r²SCAN+rVV10 single point with independent-particle optics (60 atoms, 40 k-points, 1 k-point for the optics, 76 empty bands): 61 s on 16 vCPUs (Intel Xeon).", "Together these used 55 vCPU-minutes."]}}